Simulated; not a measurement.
{"formula": "C", "crystal": "diamond", "space_group": "Fd-3m", "property": "how much a point defect lowers the lattice thermal conductivity", "of": {"defect": "Ti on C's site", "site": "8a (0.125, 0.125, 0.125)", "charge": 1, "unpaired_electrons": 1, "masses_amu": {"Ti": 47.9, "C": 12.0}, "1e20_per_cm3_as_percent_of_the_atoms": 0.056}, "method": {"programs": "VASP 6.6.1, with our own scripts for the relaxations and force constants", "steps": ["The defect's spin and starting structure were taken from a separate search of ours in VASP, among several structures. By that search's energies in r²SCAN, set against HSE06's band edges, this is its stable charge for Fermi levels from 0 to 0.3 eV above the valence-band top, in a gap of 5.3 eV.", "The aim was to relax it in r²SCAN in supercells of 64 and 216 sites, and in HSE06 and PBEsol in 64, in a uniform background charge, and to take its force constants from moving the nearby atoms by ±0.02 Å, for its scattering of phonons. The runs have a cutoff of 420 eV and one k-point, away from Γ, but for r²SCAN's relaxation in the small supercell, which has 4 symmetric ones."], "sites_in_the_supercells": {"small": 64, "large": 216}}, "no_result": "Its force constants in r²SCAN, in the small supercell, leave one distortion unstable, but relaxing along that gained under 1 meV. So either its well is too flat for these force constants to resolve, or the single k-point has softened it, and no harmonic scattering rates can be given.", "structure": {"host": {"cell_in_Å": {"r²SCAN": {"a": 3.561}, "HSE06": {"a": 3.543}, "PBEsol": {"a": 3.555}}, "sites_in_r²SCAN": [["C", "8a", 0.125, 0.125, 0.125]], "origin_choice": 2, "starting_structure": "a measured one from the Crystallography Open Database"}}, "notes": ["VASP prints its BRMIX warning once in a charged cell's first, rough run, since that starts from neutral atoms' density. That one is harmless."], "run_times": ["r²SCAN relaxation in VASP, 3 runs (64 atoms): 86 to 995 s each on 32 vCPUs (AMD EPYC).", "r²SCAN relaxation in VASP, 2 runs (64 atoms): 53 to 62 s each on 16 vCPUs (AMD EPYC).", "r²SCAN force constants in VASP, 2 runs (64 atoms): 1,749 to 2,814 s each on 16 vCPUs (AMD EPYC, Intel Xeon).", "the change in the force constants, and the supercell's stability, 2 runs: 2 s each on 4 vCPUs (AMD EPYC)."]}